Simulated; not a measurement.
{"formula": "Pt2MnIn", "space_group": "I4/mmm", "property": "plasma frequency and Fermi velocity", "method": {"name": "r²SCAN", "program": "The DFT code and BoltzTraP2 26.3.1", "known_error": "In our tests on 28 metals, its plasma frequencies missed the measured ones by 13% in the median and were mostly too high, most of all in the magnets Fe and FeSn, at 1.7 and 2.6 times the measured."}, "notes": ["BoltzTraP2 interpolated the bands from 301 irreducible k-points. The sums over the Fermi surface are at 300 K, without spin–orbit coupling. The plasma frequency is Drude's, unscreened. All electrons are taken to have one mean free path λ, which isn't calculated. Correlations that make electrons heavier are left out.", "These are the figures of the magnetic order that is given, and can change much with that order.", "The remaining notes are on the crystal's structure and ground state.", "r²SCAN can give a metal moments that are too large, or that the real one lacks, and can choose the wrong order."], "structure": {"cell": {"a": 4.126, "c": 7.572}, "sites": [["Pt", "4d", 0, 0.5, 0.25], ["Mn", "2a", 0, 0, 0], ["In", "2b", 0, 0, 0.5]], "relaxed_in": "r²SCAN", "starting_structure": "a calculated one from the Alexandria database"}, "values": {"plasma_frequency_eV": 6.04, "rms_fermi_velocity_1e5_m_per_s": 8.7, "resistivity_times_mean_free_path_1e-16_ohm_m2": 12.8, "lowest_plasma_frequency_eV": 4.81, "highest_plasma_frequency_eV": 7.94, "resistivity_times_mean_free_path_along_best_axis_1e-16_ohm_m2": 6.98, "resistivity_times_mean_free_path_along_worst_axis_1e-16_ohm_m2": 22.1, "spin_polarisation_of_current_percent": 41}, "ground_state": {"method": "r²SCAN", "program": "dft", "energy_above_hull_meV_per_atom": 58, "magnetic_order": "ferromagnetic"}, "notes_on_the_results": {"notes": ["The plasma frequency is 4.81 eV in the ab plane and 7.94 along c, with a root mean square of 6.04.", "The resistivity times λ is 22.1 × 10⁻¹⁶ Ω m² in the ab plane and 6.98 along c, with a harmonic mean of 12.8.", "The mean plasma frequency is 5.07 eV for the majority spin and 3.28 eV for the minority spin, which add in squares. In these sums the two spins have 0.11 and 0.18 states per eV and atom, with root-mean-square velocities of 11.8 and 6.03 × 10⁵ m/s. With one relaxation time, the current's spin polarisation is 41%, in favour of the majority spin."]}, "run_times": {"this_property": ["r²SCAN single point with band energies, 3 runs (4 atoms, 3,456 k-points, spin-polarised): from 11 s (bands at 114 k-points) to 15 s (bands at 320 k-points) on 16 vCPUs (AMD EPYC), summing to 39 s.", "BoltzTraP2, band interpolation and Boltzmann transport, 2 runs (4 atoms, 7 bands): 17 s (114 irreducible k-points) and 18 s (301 irreducible k-points) on 4 vCPUs (AMD EPYC).", "Together these used 13 vCPU-minutes."]}}